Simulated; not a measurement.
{"formula": "ZnTa2O6", "space_group": "P4_2/mnm", "property": "the electronic and static permittivities, Born charges and optical vibrations at Γ", "method": {"name": "the dielectric response, starting from the crystal as relaxed in r²SCANh", "program": "our DFT code", "run_in": "r²SCANh", "by_quantity": ["birefringence: r²SCANh, of the electrons alone, at long wavelengths; in size", "refractive index: r²SCANh, of the electrons alone, at long wavelengths"], "in_general": "Perturbation theory gives the electronic permittivity and, except in most magnets, the Born charges. Where it can't take the ground state's functional, another stands in. Harmonic vibrations give the ions' part. Against measurements, r²SCAN's electronic permittivity was typically 5% off (HSE06's 2%), at worst 31% high or 66% low, and the top frequency 3%. Across 120 crystals, r²SCAN's static permittivity was typically 4% off below 20, and 21% above. Our DFT code gives the electrons' response and force constants. A repeat uses VASP. Our own scripts take slopes where runs give only forces or Berry phases, impose symmetry and sum rules, find the modes, and apply Gonze and Lee's formulas.", "caveats": ["Our DFT code calculated the response to a field and the vibrations at Γ by perturbation theory in r²SCANh, for the relaxed crystal. The force constants come from a coarser k-mesh than usual, and are corrected by the change that r²SCAN shows between the two. The field's k-mesh was a little too coarse. So the response is corrected by two thirds of the change that r²SCAN shows from that mesh to a converged one, since HSE06's electronic permittivity changed by about that share in our tests.", "Those differ slightly, which adds to the error of any difference between the runs, and can by itself fail a check.", "This is the trirutile form. The usual form is orthorhombic, so a measurement may be of that."]}, "values": {"electronic_permittivity": 4.79, "static_permittivity": 37.8, "refractive_index": 2.189, "birefringence": 0.079, "lowest_optical_vibration_at_Γ_in_cm⁻¹": 29, "highest_vibration_at_Γ_without_the_longitudinal_shift_in_cm⁻¹": 906, "highest_vibration_at_Γ_with_the_longitudinal_shift_in_cm⁻¹": 906}, "structure": {"cell": {"a": 4.728, "c": 9.176}, "sites": [["Zn", "2a", 0, 0, 0], ["Ta", "4e", 0, 0, 0.332], ["O", "4f", 0.3113, 0.3113, 0], ["O", "8j", 0.2957, 0.2957, 0.3229]], "relaxed_in": "r²SCANh", "starting_structure": "a calculated one from the Materials Cloud three-dimensional crystals database, as copied in the data set Massive Atomic Diversity"}, "notes_on_the_results": {"notes": ["Our DFT code calculated the response to a field and the vibrations at Γ by perturbation theory in r²SCANh, for the relaxed crystal. The force constants come from a coarser k-mesh than usual, and are corrected by the change that r²SCAN shows between the two. The field's k-mesh was a little too coarse. So the response is corrected by two thirds of the change that r²SCAN shows from that mesh to a converged one, since HSE06's electronic permittivity changed by about that share in our tests. Uncorrected, its mean is 4.77.", "Electronic permittivity ε∞, with the ions held: 4.68 in the plane of a and b and 5.03 along c, with a mean of 4.79. Well below the gap and above the vibrations, the mean gives a refractive index of 2.189, and the birefringence is 0.079, with the higher index for a field along c.", "Born charges in e, as means over directions: Zn +2.64 (principal values +2.28, +2.79 and +2.84), Ta +7.23 (principal values +6.19, +7.72 and +7.79), O1 −2.67 (principal values −4.00, −2.77 and −1.25), O2 −2.94 (principal values −5.35, −2.12 and −1.35).", "Static permittivity, with the ions free and the cell held: 38.7 in the plane of a and b and 36.0 along c, with a mean of 37.8. Of the 33.0 that the ions add to the mean, 14.5 comes from the vibration at 206 cm⁻¹ (kinetic energy 73% O and 23% Ta), 8.11 from that at 269 cm⁻¹ (71% O and 26% Ta) and 3.97 from that at 158 cm⁻¹ (81% Zn and 11% O). The lowest vibration that adds 0.1 or more is at 97 cm⁻¹ (78% Zn and 21% Ta), and adds 0.63. The polar vibrations' mean frequency, weighted by what each adds and taken over inverse squares, is 210 cm⁻¹.", "Optical vibrations at Γ, without the longitudinal shift, run from 29 to 906 cm⁻¹, and number 51. The lowest one's kinetic energy is 99% Ta, and the highest one's 99% O. With the field that a long polar wave brings, the polar vibrations reach 895 cm⁻¹ at most, so the highest frequency is still the 906 of one that isn't polar."]}, "run_times": {"this_calculation": ["Our DFT code, r²SCANh DFPT Γ-point phonons with their ground state (18 atoms, 18 k-points): 4.6 min on 16 vCPUs (AMD EPYC).", "Our DFT code, r²SCAN DFPT Γ-point phonons with their ground state (18 atoms, 18 k-points): 41 s on 4 vCPUs (Intel Xeon).", "Our DFT code, r²SCAN DFPT Γ-point phonons with their ground state (18 atoms, 75 k-points): 26 s on 16 vCPUs (AMD EPYC).", "Our DFT code, r²SCANh single point (18 atoms, 18 k-points): 12 s on 16 vCPUs (AMD EPYC).", "Our DFT code, r²SCANh DFPT permittivity and Born charges with their ground state (18 atoms, 18 k-points): 80 s on 16 vCPUs (AMD EPYC).", "Our DFT code, r²SCAN DFPT permittivity and Born charges with their ground state (18 atoms, 18 k-points): 66 s on 4 vCPUs (Intel Xeon).", "Our DFT code, r²SCAN DFPT permittivity and Born charges with their ground state (18 atoms, 75 k-points, 75-point k-mesh for the density and further k-points of its own for the field's response): 7 s on 16 vCPUs (AMD EPYC).", "Together these used 1.9 vCPU-hours."]}}